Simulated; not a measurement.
{"series": "Knocking atoms off bare TiN(100), then modified (added Cl: 8 in the cell, or 11.2 per nm²), along the normal", "what_changes": "the kicked atoms", "about": "These values are gathered from the members' own records, and the series may have further members that aren't given here. A pair of members is compared in the methods that have both. The methods disagree on it if two put it in opposite orders, each by more than any stated margin, and it's otherwise too close to tell if one is within that margin. Signs are counted likewise. A percentage is null where the mean size is within the margin. Agreement between methods doesn't show that they're right.", "quantities": [{"quantity": "the least kick that takes it off, in eV", "methods_and_checks": ["Molecular dynamics in r²SCAN in VASP, on few k-points, with each threshold found to within 3%. Where surfaces are compared, each has one site, chosen for its few bonds to the host, and beside a foreign atom if any is. It needn't be the easiest site. A group's atoms all get the same velocity, and the threshold for a recoil of just one of them could be quite different. A sample was searched again in other functionals. Three thresholds in r²SCAN were checked against electron-beam damage. A threshold's largest part is the energy to free an atom, which was checked by 24 elements' cohesive energies, without zero-point or spin–orbit terms. In r²SCAN those are a mean of 0.36 eV (6%) off, and the differences between elements 0.51 eV (25%), of which 94% have the right sign. The three thresholds meet the marks that were set beforehand, and those differences miss theirs, of 20%. Neither check has a surface of this sort, so it's unchecked."], "members": [{"member": "Cl from atom 69, with 1 bond to Ti", "note": "Its own record lists doubts.", "r²SCAN": 3.3}, {"member": "TiCl from atom 40, with 5 bonds to Cl and N", "r²SCAN": 8.9}]}, {"quantity": "the frozen removal energy, in eV", "methods_and_checks": ["In VASP, on few k-points. The energy to take the kicked atoms far away with every atom frozen, theirs and the slab's, as single points on the r²SCAN structure. The slab and the free atoms are each neutral, and each the lowest that a few starting spins led to. The other methods start from r²SCAN's electronic states, and only rVV10 has long-range dispersion. Nothing relaxes, so it's more than a desorption energy. It can't be measured."], "members": [{"member": "Cl from atom 69, with 1 bond to Ti", "note": "Its own record lists doubts.", "r²SCAN": 3.5, "r²SCAN+rVV10": 3.61, "PBEsol": 3.65, "RPBE": 3.11}, {"member": "TiCl from atom 40, with 5 bonds to Cl and N", "r²SCAN": 8.3, "r²SCAN+rVV10": 8.64, "PBEsol": 9.21, "RPBE": 7.45}], "agreement": {"margin": 0.1, "all methods": {"on_each_member's_sign": {"agree": 2, "disagree": 0}, "on_each_pair's_order": {"agree": 1, "disagree": 0}}, "r²SCAN+rVV10 against r²SCAN": {"on_each_member's_sign": {"agree": 2, "disagree": 0}, "on_each_pair's_order": {"agree": 1, "disagree": 0}, "mean_difference": 0.225, "mean_absolute_difference_as_percent_of_the_mean_size": 3.8, "mean_absolute_difference_in_changes_between_members_as_percent_of_their_mean_size": 4.8}, "PBEsol against r²SCAN": {"on_each_member's_sign": {"agree": 2, "disagree": 0}, "on_each_pair's_order": {"agree": 1, "disagree": 0}, "mean_difference": 0.53, "mean_absolute_difference_as_percent_of_the_mean_size": 9.0, "mean_absolute_difference_in_changes_between_members_as_percent_of_their_mean_size": 15.8}, "RPBE against r²SCAN": {"on_each_member's_sign": {"agree": 2, "disagree": 0}, "on_each_pair's_order": {"agree": 1, "disagree": 0}, "mean_difference": -0.62, "mean_absolute_difference_as_percent_of_the_mean_size": 10.5, "mean_absolute_difference_in_changes_between_members_as_percent_of_their_mean_size": 9.6}}}]}